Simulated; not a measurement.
{"material": "amorphous As₁₅S₈₅", "nominal_atomic_percent": {"As": 15.0, "S": 85.0}, "how_its_cells_were_made": "A learned potential (a NEP) cooled 6 melts of about 100 atoms (starting temperature 1200 K) at 0.7 K/ps, under 0.3 GPa, and another, PET-MAD, annealed them. VASP, in r²SCAN+rVV10 without spin, then relaxed each glass's atoms and volume at 0 K. The melts were cooled under a load, which was chosen to bring six trial glasses near their measured densities. So fast a quench leaves more disorder than a real glass has, and the composition may really crystallise or unmix.", "cell": "Number 2 of 6. One cell's values scatter about the glass's.", "atoms_in_the_cell": {"As": 14, "S": 83}, "structure": {"method": "A learned potential's quench, last relaxed in r²SCAN+rVV10 by our DFT code.", "cubic_cell_side_angstrom": 13.975, "positions_angstrom": {"As": [[3.77, 10.92, 0.76], [6.57, 4.96, 13.77], [12.76, 11.05, 0.9], [1.98, 7.73, 4.69], [9.11, 6.48, 3.81], [8.52, 11.73, 1.43], [7.63, 13.92, 9.81], [2.94, 1.41, 12.11], [4.18, 5.62, 2.31], [11.55, 1.99, 7.86], [3.3, 10.61, 5.57], [2.52, 4.88, 6.71], [12.76, 5.7, 9.81], [10.24, 6.33, 0.3]], "S": [[10.14, 3.26, 9.14], [8.33, 11.74, 9.49], [5.19, 7.88, 7.71], [1.87, 7.05, 6.86], [3.05, 9.28, 13.22], [6.51, 1.75, 7.02], [9.17, 7.31, 12.48], [2.88, 1.71, 10.04], [9.13, 12.72, 4.53], [13.48, 4.06, 1.63], [7.9, 10.04, 6.43], [8.96, 3.74, 7.47], [9.13, 13.55, 2.66], [12.54, 6.93, 6.44], [12.85, 4.13, 4.83], [7.78, 5.43, 10.03], [7.93, 10.85, 11.3], [5.07, 0.81, 5.78], [0.64, 1.19, 4.18], [9.15, 3.01, 3.08], [6.77, 3.78, 10.78], [3.94, 4.86, 8.48], [5.38, 13.72, 9.5], [11.04, 12.02, 4.89], [10.01, 2.45, 6.2], [0.73, 9.99, 1.5], [0.96, 13.79, 0.15], [12.12, 4.77, 2.9], [3.87, 3.62, 1.3], [5.26, 6.62, 0.59], [12.12, 13.63, 5.52], [13.45, 7.86, 9.95], [0.83, 3.82, 7.85], [10.87, 0.13, 9.03], [8.04, 4.44, 4.1], [11.58, 5.06, 6.05], [13.66, 13.02, 10.41], [12.61, 12.63, 12.1], [9.51, 5.82, 11.07], [12.99, 10.62, 12.66], [13.15, 2.27, 12.93], [11.73, 3.53, 12.12], [9.73, 12.46, 13.6], [4.55, 8.46, 12.15], [2.36, 0.61, 1.52], [12.71, 0.63, 3.74], [6.18, 8.71, 9.38], [5.09, 13.09, 11.42], [1.96, 13.78, 3.34], [11.61, 8.87, 9.91], [12.69, 2.21, 0.94], [4.59, 9.82, 2.62], [2.48, 13.47, 7.6], [5.89, 3.27, 1.19], [1.32, 5.86, 3.58], [2.17, 13.18, 12.61], [5.49, 5.87, 7.57], [5.77, 11.14, 13.71], [7.17, 7.44, 4.5], [4.76, 11.07, 7.28], [2.15, 6.49, 1.8], [12.32, 12.67, 8.85], [5.26, 4.56, 11.93], [8.62, 7.1, 1.67], [3.23, 1.15, 6.6], [7.83, 9.4, 4.46], [11.02, 8.29, 6.61], [4.51, 11.47, 3.85], [1.72, 12.2, 6.2], [12.63, 5.4, 12.07], [4.78, 9.73, 10.42], [7.96, 0.44, 7.59], [11.28, 9.46, 1.58], [9.02, 3.16, 1.14], [0.73, 10.55, 3.48], [0.77, 4.6, 9.75], [6.5, 12.65, 0.94], [10.38, 7.97, 8.57], [0.02, 8.96, 4.58], [6.56, 11.59, 6.49], [9.64, 10.76, 12.43], [12.01, 7.71, 0.74], [5.17, 0.78, 12.57]]}}, "density": {"method": "The volume that VASP's r²SCAN+rVV10 gave after the learned potential's quench.", "known_error": "It was about 4% under the measured density in 32 chalcogenide glasses and films.", "g_per_cm3": 2.26}, "thermal_conductivity": {"method": "Calculated by the harmonic theory of Allen and Feldman, in r²SCAN+rVV10 without spin, by our plane-wave PAW DFT code. That relaxed the cell's atoms again at its volume, to 0.003 eV/Å, and found its force constants by perturbation theory, at 300 eV and Γ. They were interpolated to 4×4×4 wavevectors. The long-ranged forces of the Born charges are left out in this cell, where the filled and empty levels at that k-point, which may be a defect's, lie within 0.5 eV, and the levels there are smeared by 0.05 eV. A mode's diffusivity sums its couplings to the others by the heat flux, and we gave that sum's delta function a Gaussian's standard deviation of 0.6 meV, which is four spacings of the lower half of the modes. The modes have Bose–Einstein statistics, and the structure is frozen at every temperature. Anharmonicity, the long free paths of sound waves, any electrons' heat and a film's interfaces are left out.", "known_error": "It usually reads low, and it failed its check on changes. For about 35 chalcogenide glasses and films at room temperature, it gave a median of about 0.75 of the measured value, and 0.6 to 1.15 for eight in ten. Most bulk selenides read about 0.7, as did Ge₂Sb₂Te₅, the best-measured film, while one laboratory's films and two Te-rich glasses mostly read high. It followed the changes among bulk Ge–Ga–Se glasses, but among like tellurides it did worse than assuming none. Other temperatures are unchecked, and many such glasses soften or crystallise below 600 K.", "cautions": ["Some of these results are doubtful; see the notes after them."], "at_300_k_w_per_m_k": 0.161, "along_x_y_and_z_at_300_k_w_per_m_k": [0.16, 0.109, 0.214], "by_temperature_w_per_m_k": {"100 K": 0.143, "150 K": 0.153, "200 K": 0.158, "250 K": 0.16, "300 K": 0.161, "400 K": 0.163, "500 K": 0.163, "600 K": 0.164}, "notes_on_the_results": {"cautions": ["In this cell, some interpolated modes away from Γ are imaginary, and are left out."]}}, "run_times": ["r²SCAN+rVV10 relaxation, perturbation theory and Allen–Feldman sums in our DFT code (97 atoms): 471 s on 16 vCPUs (AMD EPYC)."]}